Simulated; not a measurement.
{"formula": "Li3N", "space_group": "P6/mmm", "property": "relaxed structure and ground state", "method": {"name": "r²SCAN+rVV10", "program": "dft", "in_general": "The crystal is relaxed with density functional theory in a plane-wave PAW code, using r²SCAN+rVV10, with spin. That is r²SCAN, a meta-GGA functional, with the nonlocal rVV10 term for dispersion forces. DFT starts from a learned potential's guess (PET-MAD or PET-OMat) where that lies near the starting structure, and from the starting structure too where the guess goes far. A few collinear magnetic orders are tried wherever a moment survives, and the relaxation keeps the starting symmetry unless such an order lowers it. All this is at 0 K, for perfectly ordered crystals, without zero-point energy, spin–orbit coupling or a Hubbard U."}, "values": {"volume_Å3_per_atom": 10.83, "density_g_per_cm3": 1.34, "formation_energy_eV_per_atom": -0.46, "cohesive_energy_eV_per_atom": 2.88, "band_gap_eV": 1.46, "least_direct_gap_eV": 1.67, "magnetic_order": "none"}, "structure": {"cell": {"a": 3.604, "c": 3.849}, "sites": [["Li", "1a", 0, 0, 0], ["Li", "2d", "1/3", "2/3", 0.5], ["N", "1b", 0, 0, 0.5]], "relaxed_in": "r²SCAN+rVV10", "starting_structure": "a measured one from the Crystallography Open Database", "before_relaxation": {"space_group": "P6/mmm", "cell": {"a": 3.677, "c": 3.88}, "sites": [["Li", "1a", 0, 0, 0], ["Li", "2d", "1/3", "2/3", 0.5], ["N", "1b", 0, 0, 0.5]]}}, "measured": ["Measured at an unlisted temperature: a = 3.677 Å and c = 3.880 Å (Cabana et al., Inorganic Chemistry, 2004; COD 4311893). The relaxed volume is 4.7% smaller."], "notes_on_the_results": {"notes": ["Relaxed Li₃N: space group P6/mmm, 4 atoms in the primitive cell, 10.83 Å³ per atom, 1.34 g/cm³", "Neighbours: Li1 has 2 N at 1.92 Å (180° apart). Li2 has 3 N at 2.08 Å and 3 Li at 2.08 Å. N has 8 Li (2 at 1.92 and 6 at 2.08 Å) [NLi₈ hexagonal bipyramid].", "Formation energy: −0.460 eV per atom, from bcc Li (space group Im-3m) and N₂ molecules.", "Cohesive energy: 2.88 eV per atom, from free atoms. The elements' own are Li 1.62, N 4.80.", "Magnetism: no moments survive from a start with parallel spins.", "Band gap (r²SCAN+rVV10): 1.46 eV, indirect, from A to Γ. The least direct gap is 1.67 eV, at Γ."]}, "run_times": {"this_calculation": ["r²SCAN+rVV10 single point, 2 runs (4 atoms): 3 s (10×10×10 k-mesh) and 9 s (294 k-points, spin-polarised) on 4 vCPUs (AMD EPYC).", "r²SCAN+rVV10 relaxation (4 atoms, 294 k-points, 4 steps): 9 s on 4 vCPUs (AMD EPYC).", "r²SCAN+rVV10 single point with band energies, 2 runs (4 atoms, 294 k-points): 1 s (bands at 128 k-points) and 2 s (bands at 12 k-points) on 4 vCPUs (AMD EPYC).", "Together these used 96 vCPU-seconds."]}}